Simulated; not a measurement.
{"material": "Pt(111) on SnO(001) (litharge structure)", "family": "metal films on ceramics with which they would react", "design": {"metal": "Pt(111)", "substrate": "SnO(001)"}, "interface": "Pt(111) on SnO(001) (litharge structure)", "metal_structure": "fcc", "model": "A clean film on a clean face, at 0 K. It is strained to a common cell with at least six of its atoms to a layer, and never to a smaller one or a multiple of that, even where the two lattices match, so it usually meets the face at many different sites. The work of adhesion is the work to part them, or twice the metal's surface energy if that is less. The contact angle follows from it by the Young–Dupré equation.", "method": "r²SCAN+rVV10 with PAW at 450 eV, in the DFT code. The learned potential PET-MAD searched for the face's reconstruction and the film's placing, and DFT relaxed the lowest that it found, with the ceramic's lower half held and the film's outer layers rigid. There is no dipole correction. Each material's crystal and surface energy, and an insulator's band edges, were calculated once beforehand, and aren't among this design's timed runs.", "check_against_measurements": {"summary": "This method failed its check. On 45 pairs that would react, changes in the work of adhesion were 1.3 J/m² from those of liquid drops, mostly read at second hand, where 0.45 was allowed and predicting none gives 0.94. Under half of the large changes had the right sign. The drops' works were divided by 0.78, for temperature. A real drop lies on the products of its reaction, while this film lies on the unreacted crystal. The angle was not scored, and the height and any barrier are unchecked.", "properties": {}}, "warnings": ["A barrier below about 1 eV may be no barrier at all, since r²SCAN's Fermi level stops near its own conduction edge, which lies up to 0.8 eV below HSE06's."], "caution": "Some of these results are doubtful; see the notes after them.", "work_of_adhesion_J_per_m2": 2.33, "work_to_part_J_per_m2": 2.33, "work_to_part_before_sides_relax_J_per_m2": 2.45, "work_to_part_by_PET_MAD_J_per_m2": 1.76, "given_back_as_sides_relax_J_per_m2": {"film": 0.07, "ceramic": 0.05}, "contact_angle_degrees": 84, "metal_surface_energy_J_per_m2": 2.1, "ceramic_surface_energy_mean_of_both_faces_J_per_m2": 0.26, "first_layer_above_highest_ceramic_atom_angstrom": 2.15, "first_layer_to_nearest_ceramic_atom": {"Pt–Sn": {"least_angstrom": 2.48, "mean_angstrom": 2.67, "film_atoms": 15, "film_atoms_near_the_least": 13, "near_means_within_angstrom": 0.35}, "Pt–O": {"least_angstrom": 3.33, "mean_angstrom": 3.54, "film_atoms": 15, "film_atoms_near_the_least": 14, "near_means_within_angstrom": 0.35}}, "in_the_top_angstrom_of_a_cell_of_the_bare_face": "1 Sn", "area_angstrom2": 100.7, "film_principal_strains": [0.0225, -0.0161], "angle_as_laid_between_film_shortest_in_plane_bond_and_face_shortest_repeat_degrees": 5.2, "k_mesh": [3, 2, 1], "electron_barrier_with_HSE06_edges_eV": -0.01, "ceramic_HSE06_gap_on_its_mesh_eV": 0.25, "barrier_range_over_the_middle_atoms_eV": 0.09, "barrier_definition": "The bulk's HSE06 conduction edge, lined up on the electrostatic potential at the slab's middle atoms, less the slab's r²SCAN+rVV10 Fermi level. The range is the span of those atoms' line-ups. That span is between single sites of a thin, relaxed slab, and isn't the mean's error. In 173 test designs the innermost atoms alone moved the mean by at most about 0.25 eV.", "bulk_HSE06_and_r2SCAN_edges_seconds_on_16_CPUs": 43, "crystals": ["SnO is indexed in P4/nmm, with a = 3.793 Å, c = 4.761 Å, as DFT relaxed it. It started from the Crystallography Open Database's entry 1100021, which PET-MAD relaxed first."], "structure_relaxed_by_PET_MAD": {"cell_angstrom": [[3.793, 7.586, 0.0], [-11.379, 3.793, 0.0], [0.0, 0.0, 27.575]], "elements": ["Sn", "Sn", "Sn", "Sn", "Sn", "Sn", "Sn", "O", "O", "O", "O", "O", "O", "O", "O", "O", "O", "O", "O", "O", "O", "Sn", "Sn", "Sn", "Sn", "Sn", "Sn", "Sn", "Sn", "Sn", "Sn", "Sn", "Sn", "Sn", "Sn", "O", "O", "O", "O", "O", "O", "O", "O", "O", "O", "O", "O", "O", "O", "Sn", "Sn", "Sn", "Sn", "Sn", "Sn", "Sn", "Pt", "Pt", "Pt", "Pt", "Pt", "Pt", "Pt", "Pt", "Pt", "Pt", "Pt", "Pt", "Pt", "Pt", "Pt", "Pt", "Pt", "Pt", "Pt", "Pt", "Pt", "Pt", "Pt", "Pt", "Pt", "Pt", "Pt", "Pt", "Pt", "Pt", "Pt", "Pt", "Pt", "Pt", "Pt", "Pt", "Pt", "Pt", "Pt", "Pt", "Pt", "Pt", "Pt", "Pt", "Pt", "Pt", "Pt", "Pt", "Pt", "Pt", "Pt", "Pt", "Pt", "Pt", "Pt", "Pt", "Pt", "Pt", "Pt", "Pt"], "positions_angstrom": [[-7.586, 5.689, 5.5], [-7.586, 9.482, 5.5], [-3.793, 5.689, 5.5], [-3.793, 9.482, 5.5], [-0.0, 1.896, 5.5], [-0.0, 5.689, 5.5], [-3.793, 1.896, 5.5], [-7.586, 3.792, 6.658], [-7.586, 7.585, 6.658], [-3.793, 3.792, 6.658], [-3.793, 7.585, 6.658], [3.793, 7.585, 6.658], [-0.0, 3.792, 6.658], [-0.0, 7.585, 6.658], [-5.689, 5.689, 6.658], [-5.689, 9.482, 6.658], [-1.896, 5.689, 6.658], [-1.896, 9.482, 6.658], [-9.482, 5.689, 6.658], [1.896, 5.689, 6.658], [-1.896, 1.896, 6.658], [-5.689, 3.793, 7.811], [-5.689, 7.586, 7.811], [-1.896, 3.793, 7.811], [-1.896, 7.586, 7.811], [-9.482, 3.793, 7.811], [1.896, 3.793, 7.811], [1.896, 7.586, 7.811], [-7.639, 5.652, 10.671], [-7.603, 9.467, 10.632], [-3.739, 5.68, 10.636], [-3.707, 9.491, 10.657], [-0.006, 1.838, 10.703], [0.02, 5.671, 10.598], [-3.729, 1.936, 10.687], [-7.576, 3.773, 11.868], [-7.561, 7.57, 11.783], [-3.74, 3.832, 11.858], [-3.78, 7.58, 11.775], [3.797, 7.517, 11.86], [-0.021, 3.801, 11.787], [0.059, 7.56, 11.761], [-5.675, 5.671, 11.773], [-5.667, 9.46, 11.77], [-1.859, 5.73, 11.793], [-1.835, 9.474, 11.838], [-9.504, 5.684, 11.857], [1.896, 5.634, 11.779], [-1.872, 1.879, 11.887], [-5.652, 3.866, 12.981], [-5.672, 7.57, 12.79], [-1.826, 3.837, 12.976], [-1.781, 7.581, 12.938], [-9.477, 3.663, 12.98], [1.835, 3.783, 12.962], [1.862, 7.515, 12.978], [-0.055, 7.982, 15.065], [1.183, 10.496, 15.257], [-1.574, 10.232, 15.248], [-4.341, 10.043, 15.162], [2.461, 13.061, 15.104], [-0.316, 12.782, 15.168], [-3.074, 12.555, 15.175], [-5.841, 12.367, 15.277], [2.764, 8.281, 15.273], [0.914, 15.324, 15.242], [-1.808, 15.088, 15.252], [-4.538, 14.84, 15.227], [3.994, 10.794, 15.106], [-3.309, 17.384, 15.158], [5.287, 13.312, 15.07], [1.379, 7.31, 17.512], [2.68, 9.87, 17.535], [-0.11, 9.584, 17.514], [-2.903, 9.343, 17.533], [3.94, 12.396, 17.486], [1.159, 12.147, 17.541], [-1.622, 11.883, 17.56], [-4.401, 11.634, 17.557], [-7.204, 11.375, 17.557], [2.429, 14.647, 17.515], [-0.366, 14.41, 17.531], [-3.16, 14.16, 17.525], [-5.941, 13.912, 17.536], [-1.89, 16.69, 17.542], [-4.67, 16.45, 17.518], [2.847, 6.657, 19.809], [4.111, 9.185, 19.809], [1.33, 8.932, 19.809], [-1.452, 8.679, 19.809], [5.375, 11.714, 19.809], [2.594, 11.461, 19.809], [-0.188, 11.208, 19.809], [-2.969, 10.955, 19.809], [-5.75, 10.702, 19.809], [3.858, 13.989, 19.809], [1.077, 13.736, 19.809], [-1.705, 13.484, 19.809], [-4.486, 13.231, 19.809], [-0.44, 16.012, 19.809], [-3.222, 15.759, 19.809], [-0.019, 8.005, 22.075], [1.245, 10.534, 22.075], [-1.536, 10.281, 22.075], [-4.318, 10.028, 22.075], [2.51, 13.062, 22.075], [-0.272, 12.809, 22.075], [-3.053, 12.556, 22.075], [-5.835, 12.304, 22.075], [2.762, 8.258, 22.075], [0.992, 15.338, 22.075], [-1.789, 15.085, 22.075], [-4.57, 14.832, 22.075], [4.027, 10.786, 22.075], [-3.306, 17.361, 22.075], [5.291, 13.315, 22.075]]}, "structure_relaxed_by_DFT": {"cell_angstrom": [[3.793, 7.586, 0.0], [-11.379, 3.793, 0.0], [0.0, 0.0, 27.575]], "elements": ["Sn", "Sn", "Sn", "Sn", "Sn", "Sn", "Sn", "O", "O", "O", "O", "O", "O", "O", "O", "O", "O", "O", "O", "O", "O", "Sn", "Sn", "Sn", "Sn", "Sn", "Sn", "Sn", "Sn", "Sn", "Sn", "Sn", "Sn", "Sn", "Sn", "O", "O", "O", "O", "O", "O", "O", "O", "O", "O", "O", "O", "O", "O", "Sn", "Sn", "Sn", "Sn", "Sn", "Sn", "Sn", "Pt", "Pt", "Pt", "Pt", "Pt", "Pt", "Pt", "Pt", "Pt", "Pt", "Pt", "Pt", "Pt", "Pt", "Pt", "Pt", "Pt", "Pt", "Pt", "Pt", "Pt", "Pt", "Pt", "Pt", "Pt", "Pt", "Pt", "Pt", "Pt", "Pt", "Pt", "Pt", "Pt", "Pt", "Pt", "Pt", "Pt", "Pt", "Pt", "Pt", "Pt", "Pt", "Pt", "Pt", "Pt", "Pt", "Pt", "Pt", "Pt", "Pt", "Pt", "Pt", "Pt", "Pt", "Pt", "Pt", "Pt", "Pt", "Pt", "Pt"], "positions_angstrom": [[-7.586, 5.689, 5.5], [-7.586, 9.482, 5.5], [-3.793, 5.689, 5.5], [-3.793, 9.482, 5.5], [-0.0, 1.896, 5.5], [-0.0, 5.689, 5.5], [-3.793, 1.896, 5.5], [-7.586, 3.792, 6.658], [-7.586, 7.585, 6.658], [-3.793, 3.792, 6.658], [-3.793, 7.585, 6.658], [3.793, 7.585, 6.658], [-0.0, 3.792, 6.658], [-0.0, 7.585, 6.658], [-5.689, 5.689, 6.658], [-5.689, 9.482, 6.658], [-1.896, 5.689, 6.658], [-1.896, 9.482, 6.658], [-9.482, 5.689, 6.658], [1.896, 5.689, 6.658], [-1.896, 1.896, 6.658], [-5.689, 3.793, 7.811], [-5.689, 7.586, 7.811], [-1.896, 3.793, 7.811], [-1.896, 7.586, 7.811], [-9.482, 3.793, 7.811], [1.896, 3.793, 7.811], [1.896, 7.586, 7.811], [-7.661, 5.639, 10.37], [-7.611, 9.46, 10.322], [-3.75, 5.673, 10.328], [-3.698, 9.491, 10.365], [-0.02, 1.82, 10.402], [0.008, 5.667, 10.27], [-3.744, 1.934, 10.395], [-7.578, 3.77, 11.568], [-7.573, 7.568, 11.465], [-3.748, 3.834, 11.562], [-3.782, 7.568, 11.466], [3.78, 7.5, 11.561], [-0.037, 3.793, 11.449], [0.055, 7.547, 11.436], [-5.687, 5.671, 11.459], [-5.67, 9.453, 11.451], [-1.86, 5.721, 11.466], [-1.836, 9.46, 11.547], [-9.518, 5.676, 11.551], [1.879, 5.619, 11.459], [-1.884, 1.87, 11.581], [-5.654, 3.894, 12.715], [-5.681, 7.567, 12.475], [-1.82, 3.837, 12.684], [-1.78, 7.558, 12.644], [-9.489, 3.629, 12.712], [1.808, 3.781, 12.654], [1.841, 7.496, 12.68], [-0.082, 8.015, 14.739], [1.146, 10.533, 14.951], [-1.605, 10.263, 14.963], [-4.384, 10.073, 14.844], [2.422, 13.102, 14.771], [-0.362, 12.814, 14.84], [-3.114, 12.579, 14.864], [-5.893, 12.389, 14.974], [2.72, 8.309, 14.958], [0.885, 15.362, 14.928], [-1.851, 15.115, 14.952], [-4.592, 14.866, 14.911], [3.946, 10.829, 14.748], [-3.347, 17.415, 14.83], [5.247, 13.339, 14.757], [1.344, 7.351, 17.177], [2.66, 9.916, 17.197], [-0.14, 9.62, 17.192], [-2.95, 9.382, 17.2], [3.903, 12.438, 17.137], [1.127, 12.19, 17.192], [-1.657, 11.92, 17.219], [-4.437, 11.67, 17.216], [-7.236, 11.407, 17.22], [2.394, 14.686, 17.179], [-0.404, 14.44, 17.199], [-3.201, 14.193, 17.195], [-5.981, 13.96, 17.197], [-1.93, 16.726, 17.202], [-4.708, 16.494, 17.176], [2.825, 6.694, 19.454], [4.089, 9.223, 19.454], [1.308, 8.97, 19.454], [-1.473, 8.717, 19.454], [5.354, 11.752, 19.454], [2.572, 11.499, 19.454], [-0.209, 11.246, 19.454], [-2.99, 10.993, 19.454], [-5.772, 10.74, 19.454], [3.837, 14.027, 19.454], [1.055, 13.774, 19.454], [-1.726, 13.522, 19.454], [-4.508, 13.269, 19.454], [-0.462, 16.05, 19.454], [-3.243, 15.797, 19.454], [-0.041, 8.043, 21.72], [1.224, 10.572, 21.72], [-1.558, 10.319, 21.72], [-4.339, 10.066, 21.72], [2.488, 13.1, 21.72], [-0.293, 12.847, 21.72], [-3.075, 12.594, 21.72], [-5.856, 12.342, 21.72], [2.741, 8.296, 21.72], [0.971, 15.376, 21.72], [-1.811, 15.123, 21.72], [-4.592, 14.87, 21.72], [4.005, 10.824, 21.72], [-3.328, 17.399, 21.72], [5.269, 13.353, 21.72]]}, "notes_on_the_results": {"known_limit": "The size of a negative barrier is unsure. Such a value says only that this method finds no barrier, with r²SCAN+rVV10's Fermi level above even HSE06's bulk conduction edge. Electrons can then enter the ceramic and bend its bands over 1 to 3 nm, so the value depends on the depth at which it's read, which here is the middle of a thin slab. On TiO₂ and titanates, and less so on NaTaO₃ and WO₃, a negative value may come more from the line-up than from bending, as it depends on which atoms place the edge. Which atoms place the edge correctly wasn't established.", "warnings": ["With so narrow a gap in HSE06, the slab probably has next to none in r²SCAN, so the barrier means little.", "The ceramic itself would cleave for less than the work of adhesion, at 0.51 J/m².", "By PET-MAD's energies of known phases, these two would react, by 0.24 eV an atom. This is their contact before any new phase has grown."]}, "run_times": ["search of a film's placings with PET-MAD (116 atoms): 76 s on 16 vCPUs (AMD EPYC).", "r²SCAN+rVV10 relaxation of a slab, 5 runs (56 to 116 atoms): 30 to 491 s each on 16 vCPUs (AMD EPYC, Intel Xeon).", "r²SCAN+rVV10 levels of a slab (116 atoms): 95 s on 16 vCPUs (AMD EPYC)."]}